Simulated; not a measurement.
{"formula": "MgZn2V3O8", "space_group": "C2/m", "property": "relaxed structure and formation energy", "method": {"name": "r²SCAN+U (U = 1 eV on V)", "program": "dft", "known_error": "On oxides and halides with a U in our tests, it missed measured formation enthalpies by 0.03 eV per atom and volumes by 1% on average. Its competing phases and elements may have used one too. Put on one zero, their energies agreed within 0.13 meV per atom in nine of ten, but about one magnetic run in fifty ended in another state."}, "notes": ["A learned potential took the relaxation's first steps, and DFT finished it. No distortion of lower symmetry was looked for, except any that an order of spins or orbitals brings, so the crystal may be unstable against one.", "The hull is built from a list of measured and predicted phases of these elements, in the same method. Most of those were relaxed by a learned potential and then loosely by DFT, which in a few left the potential's cell as it was.", "The energies of the metals with a U, and of O₂, F₂ and Cl₂, each have a shift that is fitted to measured formation enthalpies.", "A label such as V1 counts that element's sites, in the structure's order.", "The formation energy is relative to hcp Mg, hcp Zn, V's fitted energy and O₂'s fitted energy.", "The relaxed crystal is itself among the listed phases, one from the Materials Project.", "Its gap is called direct or indirect in the zone of the magnetic cell, which is twice as large as the crystal's primitive cell and folds its bands.", "In our tests on oxides, the gap in r²SCAN with a U missed measured ones by 0.5 eV on average, and was about as often too wide as too narrow.", "r²SCAN+U can choose the wrong magnetic order, or give one to a crystal that really has none."], "caution": "Some of these results are doubtful; see the notes after them.", "structure": {"cell": {"a": 10.107, "b": 5.939, "c": 5.987, "beta": 125.23}, "sites": [["Mg", "2a", 0, 0, 0], ["Zn", "4i", 0.3755, 0, 0.1328], ["V", "2c", 0, 0, 0.5], ["V", "4f", 0.25, 0.25, 0.5], ["O", "4i", 0.2352, 0, 0.7264], ["O", "4i", 0.246, 0, 0.2777], ["O", "8j", 0.0103, 0.2279, 0.2699]], "relaxed_in": "r²SCAN+U (U = 1 eV on V)", "before_relaxation": {"source": "a calculated one from the Materials Project", "space_group": "P-1", "cell": {"a": 5.991, "b": 6.021, "c": 6.024, "alpha": 90.82, "beta": 119.42, "gamma": 119.59}, "sites": [["Mg", "1a", 0, 0, 0], ["Zn", "2i", 0.25, 0.8644, 0.6266], ["V", "1c", 0, 0.5, 0], ["V", "1e", 0.5, 0.5, 0], ["V", "1h", 0.5, 0.5, 0.5], ["O", "2i", 0.0125, 0.2714, 0.7824], ["O", "2i", 0.0251, 0.2755, 0.2416], ["O", "2i", 0.4719, 0.7247, 0.2351], ["O", "2i", 0.4836, 0.2713, 0.238]]}}, "values": {"formation_energy_eV_per_atom": -2.399, "energy_above_hull_meV_per_atom": 0, "band_gap_eV": 0.64, "gap_is_direct": false, "least_direct_gap_eV": 0.69, "density_g_per_cm3": 4.93, "volume_Å3_per_atom": 10.48, "magnetic_order": "antiferromagnetic", "kind_of_order_is_decided_in_this_method": true, "net_moment_μB_per_formula_unit": 0.0, "dimensions_of_bonding": 3, "is_polar": false, "nearest_neighbours_Å": {"V–O": 1.94, "Zn–O": 1.94, "Mg–O": 2.04}, "neighbours": {"Mg": "6 O (2 at 2.04 and 4 at 2.06 Å) [MgO₆ octahedron, angles 82 to 98°]", "Zn": "4 O (1 at 1.94, 2 at 1.96 and 1 at 1.99 Å) [ZnO₄ tetrahedron]", "V1": "6 O (2 at 1.94 and 4 at 1.98 Å) [VO₆ octahedron, angles 86 to 94°]", "V2": "6 O (4 at 1.98 and 2 at 2.07 Å) [VO₆ octahedron, angles 83 to 97°]", "O1": "3 V (1 at 1.94 and 2 at 2.07 Å) and 1 Zn at 1.99 Å", "O2 and O3": "1 Zn at 1.94 to 1.96 Å, 2 V at 1.98 Å and 1 Mg at 2.04 to 2.06 Å"}, "shortest_distances_of_other_pairs_Å": {"V–V": 2.93, "Mg–V": 2.97, "Mg–Zn": 3.4, "Zn–V": 3.43, "Zn–Zn": 3.59}, "lowest_mixture_of_other_formulas": [{"formula": "ZnV2O4", "space_group": "I4_1/a", "share_of_atoms": 0.625, "formation_energy_eV_per_atom": -2.34, "structure_is_from": "the Materials Project"}, {"formula": "Mg3V2O8", "space_group": "Cmce", "share_of_atoms": 0.232, "formation_energy_eV_per_atom": -2.774, "structure_is_from": "the Materials Project"}, {"formula": "ZnO", "space_group": "P6_3mc", "share_of_atoms": 0.107, "formation_energy_eV_per_atom": -1.71, "structure_is_from": "the Materials Project"}, {"formula": "MgO", "space_group": "Fm-3m", "share_of_atoms": 0.036, "formation_energy_eV_per_atom": -3.047, "structure_is_from": "the Materials Project"}], "energy_above_that_mixture_meV_per_atom": -1}, "notes_on_the_results": {"notes": ["The crystal's relaxation began in space group P-1 with 14 atoms in the primitive cell, and ended within 0.03 Å of the higher symmetry of space group C2/m.", "Through its 6 O, Mg shares edges with 6 V, and corners with 6 Zn. Through its 4 O, Zn shares corners with 3 Mg and 9 V. Through its 6 O, each V shares edges with 2 Mg and 4 V, and corners with 6 Zn.", "Learned potentials relaxed some other structures of this formula and put them higher, and DFT didn't calculate them. The nearest are in space groups P1 and P-1, and are estimated to lie about 95 and 180 meV per atom higher.", "In its magnetic order, a distortion shifts atoms by up to 0.03 Å, which is averaged out in the structure that is given. Before that averaging, V1 has 6 O (2 at 1.94, 2 at 1.96 and 2 at 1.99 Å).", "Occupations of the d shells' natural orbitals, out of 1 for each spin, with U = 1 eV on V: V2, majority 0.98, 0.89, 0.29, 0.23, 0.15 and minority 0.25, 0.21, 0.12, 0.08 × 2; V1, majority 0.99, 0.38, 0.34, 0.24 × 2 and minority 0.29 × 2, 0.15 × 2, 0.11.", "The electrons with a U may settle in several states, and this is the lowest that a search found in this cell."]}, "run_times": {"relaxation_and_ground_state": ["r²SCAN+U single point, 9 runs (14 atoms): from 14 s (5×5×5 k-mesh, light settings) to 35 s (4×4×4 k-mesh, spin-polarised) on 4 vCPUs (AMD EPYC), summing to 4.0 min.", "r²SCAN+U single point, 30 runs (spin-polarised): from 8 s (14 atoms, 5×5×5 k-mesh, light settings) to 61 s (14 atoms, 384 k-points) on 16 vCPUs (AMD EPYC), summing to 12 min.", "r²SCAN+U search for the lowest filling of the orbitals, 3 runs (spin-polarised, light settings): from 37 s (28 atoms, 8 k-points) to 1.9 min (14 atoms, 3×3×3 k-mesh) on 4 vCPUs (AMD EPYC), summing to 4.3 min.", "r²SCAN+U relaxation, 8 runs (spin-polarised): from 35 s (14 atoms, 5×5×5 k-mesh, 10 steps) to 88 s (28 atoms, 168 k-points, 2 steps) on 16 vCPUs (AMD EPYC), summing to 6.8 min.", "r²SCAN+U relaxation, unconverged (28 atoms, 64 k-points, spin-polarised, 30 steps): 11 min on 16 vCPUs (AMD EPYC).", "r²SCAN+U single point with band energies, 3 runs (28 atoms, 168 k-points, spin-polarised): from 52 s (bands at 15 k-points) to 2.2 min (bands at 243 k-points) on 16 vCPUs (AMD EPYC), summing to 4.2 min.", "Together these used 9.5 vCPU-hours."]}}